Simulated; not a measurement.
{"formula": "Y4Mg3Bi", "space_group": "R-3m", "property": "optical response and colour of a metal", "method": {"name": "r²SCAN", "program": "dft", "known_error": "In our tests on 21 metals, its reflectance near 633 nm missed the measured one by 4 percentage points in the median, but by 19 to 28 in copper, TiN and AuAl₂, and in an earlier test by 38 in VN."}, "notes": ["The spectrum is that of independent particles, without local fields or spin–orbit coupling. The free electrons' damping isn't calculated, but taken as 0.1 eV. The transitions between bands are smeared by 0.1 eV, and their lifetimes, which would smooth peaks and dips, are left out.", "A reflectance is a flat surface's at normal incidence, and the colour is that of its mirror reflection in daylight. They and ε are means over polarisations. The film is free-standing and has that mean ε, and the sunlight is AM1.5G. The sphere is far smaller than the wavelength, and a value for a range is a mean over photon energy. The dip is the lowest clear local minimum from 390 to 750 nm, and its place is only rough.", "The lowest plasmon is taken as the first energy at which ε₁ rises through zero with an ε₂ under 2, or under 5 if that zero is sharp. The strongest peak of energy loss can lie far higher. Over 8 eV ε₁ often grazes zero, so the plasmon can be many eV wide, and another zero could have counted. Its energy hasn't been tested against measurement."], "structure": {"cell": {"a": 5.378, "c": 26.33}, "sites": [["Y", "6c", 0, 0, 0.1245], ["Y", "6c", 0, 0, 0.3751], ["Mg", "3a", 0, 0, 0], ["Mg", "6c", 0, 0, 0.2557], ["Bi", "3b", 0, 0, 0.5]], "relaxed_in": "r²SCAN", "starting_structure": "a calculated one from the Alexandria database"}, "values": {"unscreened_plasma_energy_of_free_electrons_eV": 3.19, "least_unscreened_plasma_energy_over_polarisations_eV": 2.94, "polarisation_of_plasmon_and_onset": "across c", "lowest_plasmon_eV": 11.92, "interband_onset_eV": null, "reflectance_percent": {"450 nm": 52, "550 nm": 53, "633 nm": 58, "650 nm": 59}, "permittivity_at_633_nm": {"ε1": -5.7, "ε2": 17}, "dip_in_reflectance": {"wavelength_nm": 480, "reflectance_percent": 50}, "interband_ε2": {"0.5 eV": 13, "0.75 eV": 30, "1 eV": 40, "1.25 eV": 32, "1.5 eV": 30, "2 eV": 16, "3 eV": 12, "5 eV": 5.4}, "plasmonic_quality_−ε1/ε2_at_633_nm": 0.34, "colour_CIELAB": {"L*": 78, "a*": 3, "b*": 2, "C*": 4}, "sunlight_absorbed_by_an_opaque_piece_percent": 42, "daylight_through_a_10_nm_film_percent": 29, "width_of_hyperbolic_range_eV": 0.0, "absorption_of_a_small_sphere_in_water_um2_per_um3": {"400 to 700 nm": 19, "700 to 1350 nm": 4.6}, "mean_interband_ε2_from_800_to_2500_nm": 31}, "ground_state": {"method": "r²SCAN", "program": "dft", "energy_above_hull_meV_per_atom": 80, "magnetic_order": "none"}, "notes_on_the_results": {"notes": ["The free electrons' plasma energy is 3.19 eV (3.3 across c and 2.9 along c). The plasmon is given for light polarised across c, where the crystal conducts best. That polarisation's ε₁ first rises through zero at 0.52 eV, but with an ε₂ of 23 that is too damped to count as a plasmon. The lowest zero that is sharp, or has little loss, is the plasmon at 11.92 eV.", "Up to 8 eV, the mean ε₂ of the transitions between bands has local peaks of 40 at 1.0 eV and 7.3 at 5.6 eV. For light polarised across c, the ε₂ of the transitions between bands is already over 1 at 0.3 eV, the lowest energy that is looked at, so no onset is given. A clear window, in which it stays under 1 just above the plasmon, is looked for only where the plasmon lies under 5 eV.", "At 633 nm, depending on the polarisation, it reflects 57% across c and 60% along c, a contrast of 3 points.", "Between 0.5 and 5 eV, a small sphere of it in water absorbs with its most prominent peak at 4.76 eV, where its cross-section for each volume is 83 μm² per μm³ and ε is −1.4 + 4.8i. The sphere's plasmon needs ε₁ near −3.5 and a small ε₂.", "From 1.28 eV to 1.61 eV, ε₁ is negative for one polarisation and positive for another. But to count as hyperbolic it has to be larger in size than ε₂ in both, and no such range is 0.05 eV wide. Within that stretch it comes nearest at 1.47 eV, where ε is −5.5 + 31i across c and 5.4 + 30i along c."]}, "run_times": {"this_property": ["r²SCAN single point with independent-particle optics (8 atoms, 256 k-points, 127 bands, k·p interpolation between the k-points): 57 s on 4 vCPUs (AMD EPYC)."]}}